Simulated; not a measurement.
{"formula": "Tl3CrU3S8", "space_group": "R-3m", "property": "band gap", "method": {"name": "HSE06, without phonons or spin–orbit coupling", "program": "dft", "known_error": "In our tests HSE06 and r²SCAN disagreed on which magnets are half-metals, as on Co₂MnSi and Co₂FeSi, and we have no test of one spin's gap against measurement."}, "notes": ["HSE06 exaggerates a metal's splitting of the spins, and can make a half-metal of one that really has no such gap, or no moments.", "The calculation keeps the crystal's symmetry, so it could miss a gap that needs orbitals or charges to order, or atoms to pair.", "The remaining notes are on the crystal's structure and ground state.", "A partly filled 5f shell has several states in r²SCAN, and a calculation can end in one that is up to 0.1 eV per atom above the lowest, with another gap and another ranking of the magnetic orders.", "The ground state's moments on uranium are the spins alone, without the orbital moments that spin–orbit coupling brings. The real moments on uranium, and their order, may be quite different, or they may vanish.", "r²SCAN puts the filled 5f levels of uranium too high and the empty ones too low, which can close a gap, and then makes its magnetic order unreliable.", "Without a U, r²SCAN+rVV10 can turn an insulating sulfide or selenide with moments into a metal, as r²SCAN did GaV₄S₈ in our tests, though most such metals had no gap in HSE06 either.", "r²SCAN+rVV10 can give a metal moments that are too large, or that the real one lacks, and can choose the wrong order."], "caution": "The crystal's structure or ground state is in some doubt; see the notes after the results.", "values": {"band_gap_eV": 0.0, "gap_of_one_spin_eV": 2.71}, "structure": {"cell": {"a": 7.849, "c": 22.614}, "sites": [["Tl", "9d", 0.5, 0, 0.5], ["Cr", "3a", 0, 0, 0], ["U", "9e", 0.5, 0, 0], ["S", "6c", 0, 0, 0.2649], ["S", "18h", 0.1546, 0.8454, 0.0628]], "relaxed_in": "r²SCAN+rVV10", "starting_structure": "a calculated one from the Alexandria database"}, "ground_state": {"method": "r²SCAN+rVV10", "program": "dft", "energy_above_hull_meV_per_atom": 78, "band_gap_eV": 0.0, "band_gap_with_spin_orbit_eV": 0.0, "magnetic_order": "ferromagnetic", "kind_of_order_is_decided_in_this_method": false}, "notes_on_the_results": {"notes": ["It is a half-metal in HSE06: the minority spin has a gap of 2.71 eV, with the Fermi level about 2.0 eV above the gap's lower edge.", "In r²SCAN+rVV10 it is a half-metal too.", "The remaining notes are on the crystal's structure and ground state.", "The magnetic order is undecided, since the lowest states are too close to rank with confidence.", "The Cr ions lie on a symmetry axis and, by a rough count from the net moment, may have their d level partly filled, and no run started from a Jahn–Teller distortion that alternates from ion to ion. So r²SCAN+rVV10 could have missed a gap that needs such a distortion, or an order of the orbitals or charges."]}, "run_times": {"this_property": ["HSE06 single point with band energies (15 atoms, 50 k-points, bands at 6 k-points, spin-polarised): 32 min on 16 vCPUs (Intel Xeon).", "HSE06 single point with band energies (15 atoms, 50 k-points, bands at 6 k-points, spin-polarised): 5.2 min on 32 vCPUs (Intel Xeon).", "PBEsol+U single point, 7 runs (15 atoms, 2×2×2 k-mesh, spin-polarised): 14 s to 3.1 min each on 4 vCPUs (Intel Xeon), summing to 6.7 min.", "PBEsol+U search for the lowest filling of the orbitals (15 atoms, 2×2×2 k-mesh, spin-polarised, light settings): 5.8 min on 4 vCPUs (Intel Xeon).", "HSE06 single point with band energies, with its SCF unconverged, 4 runs (15 atoms, 50 k-points, bands at 6 k-points, spin-polarised): 2.0 to 3.5 min each on 32 vCPUs (Intel Xeon), summing to 10 min.", "Together these used 18 vCPU-hours."]}}